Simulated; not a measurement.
{"formula": "Ru5Ga4Ge", "space_group": "P4/mmm", "property": "plasma frequency and Fermi velocity", "method": {"name": "r²SCAN", "program": "The DFT code and BoltzTraP2 26.3.1", "known_error": "In our tests on 28 metals, its plasma frequencies missed the measured ones by 13% in the median and were mostly too high, most of all in the magnets Fe and FeSn, at 1.7 and 2.6 times the measured."}, "notes": ["BoltzTraP2 interpolated the bands from 952 irreducible k-points. The sums over the Fermi surface are at 300 K, without spin–orbit coupling. The plasma frequency is Drude's, unscreened. All electrons are taken to have one mean free path λ, which isn't calculated. Correlations that make electrons heavier are left out."], "values": {"plasma_frequency_eV": 6.5, "rms_fermi_velocity_1e5_m_per_s": 5.29, "resistivity_times_mean_free_path_1e-16_ohm_m2": 7.59, "lowest_plasma_frequency_eV": 6.08, "highest_plasma_frequency_eV": 6.7, "resistivity_times_mean_free_path_along_best_axis_1e-16_ohm_m2": 6.91, "resistivity_times_mean_free_path_along_worst_axis_1e-16_ohm_m2": 9.42}, "structure": {"cell": {"a": 2.998, "c": 15.008}, "sites": [["Ru", "1a", 0, 0, 0], ["Ru", "2g", 0, 0, 0.2001], ["Ru", "2g", 0, 0, 0.4028], ["Ga", "2h", 0.5, 0.5, 0.0998], ["Ga", "2h", 0.5, 0.5, 0.2983], ["Ge", "1d", 0.5, 0.5, 0.5]], "relaxed_in": "r²SCAN", "starting_structure": "a calculated one from the Alexandria database"}, "ground_state": {"method": "r²SCAN", "program": "dft", "energy_above_hull_meV_per_atom": 4, "magnetic_order": "none"}, "notes_on_the_results": {"notes": ["The plasma frequency is 6.70 eV in the ab plane and 6.08 along c, with a root mean square of 6.50. On their own k-mesh, these sums have 0.78 states per eV and atom at the Fermi level.", "The resistivity times λ is 6.91 × 10⁻¹⁶ Ω m² in the ab plane and 9.42 along c, with a harmonic mean of 7.59."]}, "run_times": {"this_property": ["r²SCAN single point with band energies (10 atoms, 324 k-points, bands at 70 k-points): 13 s on 4 vCPUs (AMD EPYC).", "r²SCAN single point with band energies, 6 runs (10 atoms, 324 k-points): from 9 s (bands at 156 k-points) to 23 s (bands at 952 k-points) on 16 vCPUs (AMD EPYC), summing to 93 s.", "BoltzTraP2, band interpolation and Boltzmann transport, 4 runs (10 atoms, 11 bands): from 15 s (70 irreducible k-points) to 20 s (952 irreducible k-points) on 4 vCPUs (Intel Xeon), summing to 71 s.", "Together these used 30 vCPU-minutes."]}}